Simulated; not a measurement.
{"property": "capture of carriers at a defect's level", "host": "wurtzite ZnO", "formula": "ZnO", "space_group": "P6_3mc", "defect": "K on a site of Zn", "symbol": "K_Zn", "level": "(0/-1)", "series": ["Capture at the levels of K_Zn in wurtzite ZnO", "Capture at the (0/-1) level of K_Zn in wurtzite ZnO, alone and with a neighbouring defect", "Capture at the (0/-1) level of defects on a site of Zn in wurtzite ZnO", "Capture at the (0/-1) level of K on a cation's site, in several hosts"], "method": "Every value is calculated by DFT, and not measured, in our plane-wave PAW DFT code. Each is under its method's name: the screened hybrid HSE06; DD-r²SCAN, which is r²SCAN with a share of 1/ε∞ = 0.229 of unscreened exact exchange; the middle-range hybrid HISS; or plain r²SCAN, whose gap is too narrow. The cell has 140 sites, on r²SCAN's lattice, with one mean-value k-point and smooth cutoffs centred on 510 eV (HSE06 and HISS) and 540 eV (DD-r²SCAN and r²SCAN). Each charge's start came from a search of many sites, shapes and spins in r²SCAN and HSE06. HSE06 relaxed those starts. To find two states that a downhill path joins, one charge's structure is then given the other charge and relaxed. Each method relaxed both states at those spins, and followed each along the line through the minima, with closed shells kept unpolarised. Lower electronic states were searched for at both minima's structures, and not at the other points. The points take a looser SCF tolerance than the default, which moved a test's energy by under 0.2 meV. Where the carrier leaves its orbital on the defect, the difference of the two curves is extended as a straight line. Levels have Kumagai and Oba's correction (Phys. Rev. B 89, 195205), and count from that method's own band edges. The ions beyond the cell are added, as a second vibration that a point charge displaces, to the relaxation energies, Huang–Rhys factors, light, barriers and cross-sections. Cross-sections follow Alkauskas, Yan and Van de Walle (Phys. Rev. B 90, 075202), on each method's anharmonic curves. All take HSE06's electron–phonon coupling with the bands within 26 meV of the edge, uncorrected for the cell's charge, and a point charge's Sommerfeld factor at HSE06's harmonic mean mass. That analysis is by our own code. There is no spin–orbit coupling, dispersion term, vibrational entropy or narrowing of the gap by vibrations.", "lab_check": {"result": "This kind missed most of the marks that were set before it was compared with measurements. Only its levels passed. The figures are HSE06's, mostly for Si, Ge and GaN, and no gate oxide or silicon nitride was checked.", "levels": "Passed in HSE06 and DD-r²SCAN, and missed in the other two. 55 of 57 were found, and missed by 0.13 eV on average (10% of the gap), and by up to 0.67. DD-r²SCAN's missed by 0.13, HISS's by 0.18 and r²SCAN's by 0.28. Differences within a host missed by 0.14 eV, which is 90% of their mean size, though those over 0.2 eV had the right sign in 93% of pairs. The only three in oxides (Ga₂O₃ and ZnO) were all about 0.4 eV too shallow (34 to 71% of their depth). HSE06's gaps of GaN and AlN are 8% too narrow, and the other hybrids' 5 to 16% too wide. Oxides' gaps may be further off.", "relaxation_energies": "Missed. 20 were too large by 0.17 eV on average (53% of the measured mean), as an offset and not a factor, and the other hybrids' were larger still. In GaN about 0.07 eV of that comes from how the measured ones are defined. Changes within a host were good to 28%, and those over 0.1 eV had the right sign in 96% of pairs. Ten phonon energies were 37% too low, largely as they leave out the ions beyond the cell.", "light": "Missed. All 16 energies were too low, by 0.45 eV on average (17%; DD-r²SCAN's missed by 12% and HISS's by 11%) and by up to 1.3 in ZnO, though changes over 0.2 eV within a host all had the right sign. Ten widths in GaN were within 11% on average, but their order was unreliable.", "cross_sections": "Missed badly. 30 of 44 got a value. The 16 that release under three times their relaxation energy were off by a median factor of 10, and by up to 10⁵. The other 14 were off by a median factor of about 6,000, and by up to 10¹⁰ or more, nearly all too low, as were all 7 at attractive centres.", "barriers": "Missed. The cross-sections' own had a value for only 11, which missed by 0.02 eV on average, or as much as their size. Of the 16 classical barriers on the curves, 8 were under 0.1 eV, and the rest were 0.12 to 2.3 eV. So a high barrier or a small cross-section here doesn't show that the real capture is slow."}, "known_error": "A random sample, of 69 levels of 25 defects, was repeated in HSE06 in a cell about twice as large, at one k-point. In gaps over 2 eV the levels moved by 0.3% of the gap on average, the relaxation energies by 1.5% of their mean and the barriers by 5% of theirs. In narrower gaps those were 1.3%, 7% and 27%, the last mostly in a few cases. Cross-sections typically moved under twofold, but at worst by over 10⁵ (in Ge). By the later, fuller set of those repeats, about one in nine distances between the minima, and one in seven Huang–Rhys factors, moved by 10% or more. Searching 26 crossings in all coordinates changed their barriers by about 20% of their mean, and lowered 5 by over 0.1 eV. In a small cell, VASP's HSE06 repeated 172 sums of the two relaxation energies to 0.3% of their mean in the wider gaps, and to 0.5% in the narrower. In one more it ended in another electronic state, and was 55% higher. A barrier that rests on an extended curve is rough. Searching 47 defects again, with three times the random moves, found a state that was over 0.1 eV lower at 5 of their 154 stable charges (3%), all in oxides.", "definitions": "Q is the mass-weighted distance along the straight line from the higher charge's minimum (x = 0) to the lower's (x = 1). A charge's relaxation energy is its energy at the other's structure above its own minimum. Its phonon energy is from the cell's curvature along Q about that minimum, and its Huang–Rhys factor counts the phonons in its relaxation. A barrier on the curves is the least classical energy at which the two states meet, with the carrier at its band's edge. Tunnelling or a crossing off the line can make a real activation energy far lower, and a repulsive centre's field adds to it. Marcus's is (released − λ)²/4λ, for the mean relaxation energy λ, where the two are within twofold. A capture is inverted if it releases more than the final charge's relaxation energy. Light's energies are vertical ones, between the level and that band's edge. They're given where they lie in the gap and both charges keep the carrier on the defect, and don't show that it glows. A width is at half height, for a Gaussian. It takes one vibration along the line for all those in the cell, and so is narrower than they would give wherever soft and stiff ones both take part. A cross-section is for direct capture by many phonons alone, into one final structure, and is the coefficient over √(3kT/m), with the density-of-states mass. It leaves out capture through excited or hydrogen-like states, other vibrations, Auger capture and light, so a real one can be far larger. The carrier is taken to be in its band, though many oxides trap holes by themselves. A host's atom between the sites, with an empty site beside it, has sometimes just swung aside by about 1 Å, with its bonds whole. A small v is a vacancy.", "band_gap_eV": {"HSE06": 2.54, "DD-r²SCAN": 3.35, "HISS": 3.46, "r²SCAN": 1.26}, "level_above_valence_band_eV": {"HSE06": 0.35, "DD-r²SCAN": 0.86, "HISS": 0.85}, "distance_between_the_minima_u½Å": {"HSE06": 2.95, "DD-r²SCAN": 3.14, "HISS": 3.19}, "longest_move_of_an_atom_Å": {"HSE06": 0.17, "DD-r²SCAN": 0.19, "HISS": 0.21}, "part_of_each_relaxation_energy_from_ions_beyond_the_cell_eV": 0.21, "states": [{"charge": 0, "net_spin_μB": 1, "structure_in_HSE06": "One K lies on a 4-fold site of Zn, with 5 O at 2.39 to 3.15 Å.", "relaxation_is_a_rough_one_from_an_extended_curve_in": "HSE06 and DD-r²SCAN", "relaxation_energy_eV": {"HSE06": 0.61, "DD-r²SCAN": 0.77, "HISS": 0.9}, "phonon_energy_meV": {"HSE06": 20, "DD-r²SCAN": 22, "HISS": 23}, "Huang_Rhys_factor": {"HSE06": 23.0, "DD-r²SCAN": 28.0, "HISS": 33.0}}, {"charge": -1, "net_spin_μB": 0, "structure_in_HSE06": "One K lies on a 4-fold site of Zn, with 4 O at 2.41 to 2.45 Å.", "relaxation_energy_eV": {"HSE06": 0.9, "DD-r²SCAN": 1.03, "HISS": 1.12}, "phonon_energy_meV": {"HSE06": 27, "DD-r²SCAN": 28, "HISS": 30}, "Huang_Rhys_factor": {"HSE06": 28.0, "DD-r²SCAN": 32.0, "HISS": 34.0}}], "electron_capture": {"reaction": "K_Zn(0) + e⁻ → K_Zn(-1)", "centre": "neutral", "energy_released_eV": {"HSE06": 2.19, "DD-r²SCAN": 2.49, "HISS": 2.61}, "Marcus's_barrier_eV": {"HSE06": 0.69, "DD-r²SCAN": 0.71, "HISS": 0.63}, "emitted_light_eV": {"HSE06": 1.3, "DD-r²SCAN": 1.46, "HISS": 1.48}, "its_width_at_0_K_eV": {"HSE06": 0.44, "DD-r²SCAN": 0.45, "HISS": 0.47}, "direct_multiphonon_cross_section_at_300_K_cm²": {"HSE06": 1.9e-20, "DD-r²SCAN": 2.2e-21, "HISS": 2.2e-21}, "its_range_among_the_hybrids_in_decades": 0.9, "in_HSE06": {"coupling_eV_per_u½Å": 0.013, "coupling_taken_at": "K_Zn(0)", "Sommerfeld_factor_at_300_K": 1.0, "coefficient_at_300_K_cm³_per_s": 4.4e-13, "cross_section_cm²": {"150 K": 4.1e-22, "450 K": 2.1e-19}, "its_activation_energy_near_300_K_eV": 0.16}}, "hole_capture": {"reaction": "K_Zn(-1) + h⁺ → K_Zn(0)", "centre": "attractive", "energy_released_eV": {"HSE06": 0.35, "DD-r²SCAN": 0.86, "HISS": 0.85}, "barrier_rests_on_an_extended_curve_in": "HSE06 and DD-r²SCAN", "barrier_on_the_curves_eV": {"HSE06": 0.03, "DD-r²SCAN": 0.0, "HISS": 0.0}, "Marcus's_barrier_eV": {"HSE06": 0.05, "DD-r²SCAN": 0.0, "HISS": 0.01}, "absorbed_light_that_frees_the_carrier_eV": {"HSE06": 1.25, "DD-r²SCAN": 1.89, "HISS": 1.98}, "doubts_on_the_cross_section": "A value over 2.5e-14 cm² passes what s-wave scattering allows at 300 K, so it only shows that the capture is very fast.", "direct_multiphonon_cross_section_at_300_K_cm²": {"HSE06": 1.6e-13, "DD-r²SCAN": 5.5e-13, "HISS": 5.6e-13}, "its_range_among_the_hybrids_in_decades": 0.5, "in_HSE06": {"coupling_eV_per_u½Å": 0.033, "coupling_taken_at": "K_Zn(0)", "Sommerfeld_factor_at_300_K": 15.0, "coefficient_at_300_K_cm³_per_s": 1.4e-06, "cross_section_cm²": {"150 K": 2.7e-13, "450 K": 1.1e-13}, "its_activation_energy_near_300_K_eV": -0.02}}, "agreement_between_methods": {"the_level_lies": {"in the gap's lower half": "HSE06, DD-r²SCAN and HISS"}, "the_lower_barrier_on_the_curves_is": {"the hole's": "HSE06, DD-r²SCAN and HISS"}, "the_electron's_capture_is": {"inverted": "HSE06, DD-r²SCAN and HISS"}, "the_hole's_capture_is": {"not inverted": "HSE06 and HISS", "inverted": "DD-r²SCAN"}, "range_of_λ_among_the_hybrids_as_percent_of_its_mean": 29}, "atoms_in_HSE06": {"orbital_that_takes_the_carrier": "By Löwdin's projections at x = 0.5 and one k-point, which can make like atoms differ, it has 60% on O1 (mostly p), 5% on O8 (mostly p) and 5% on O7 (mostly p), and 8% on the half of the atoms that is furthest from the defect.", "bonds_and_near_distances_that_change_most_Å_from_0_to_-1": ["O1–Zn3 2.068 → 1.911", "O1–Zn2 2.034 → 1.903", "Zn1–O1 2.034 → 1.903", "O5–K1 3.154 → 3.248", "Zn3–O5 1.943 → 1.991", "Zn2–O6 1.936 → 1.984"], "columns": "atom | place at x = 0, in Å from the defect's middle | move to x = 1, in Å | moments at x = 0 and 1, in μB | Bader charges likewise", "nearest_atoms": ["K1 | 0.00 0.00 0.00 | 0.00 0.15 0.08 | 0.04 0.00 | 0.81 0.79", "O1 | 0.00 -2.25 -0.79 | 0.00 0.14 0.04 | 0.79 0.00 | -0.81 -1.32", "O2 | 1.90 1.28 -0.71 | 0.06 0.03 -0.03 | 0.01 0.00 | -1.32 -1.32", "O3 | -1.90 1.28 -0.71 | -0.06 0.03 -0.03 | 0.01 0.00 | -1.32 -1.32", "O4 | 0.00 0.16 2.42 | 0.00 0.00 0.10 | 0.00 0.00 | -1.32 -1.32", "O5 | 0.00 0.15 -3.15 | 0.00 0.01 -0.02 | 0.01 0.00 | -1.30 -1.31", "Zn1 | 1.76 -2.79 0.07 | -0.13 0.07 -0.06 | 0.01 0.00 | 1.30 1.30", "Zn2 | -1.76 -2.79 0.07 | 0.13 0.07 -0.06 | 0.01 0.00 | 1.30 1.30", "Zn3 | 0.00 -1.76 -2.80 | 0.00 0.01 0.17 | 0.01 0.00 | 1.31 1.30", "O6 | -3.22 -1.69 -0.59 | -0.01 -0.01 0.00 | 0.00 0.00 | -1.31 -1.31", "O7 | 1.63 -4.58 -0.63 | 0.03 -0.01 0.02 | 0.04 0.00 | -1.29 -1.31", "O8 | -1.63 -4.58 -0.63 | -0.03 -0.01 0.02 | 0.04 0.00 | -1.29 -1.31"]}, "curves_in_HSE06": {"columns": "x | Q in u½Å | the cell's energy in eV above its own minimum, of K_Zn(0) | of K_Zn(-1). Brackets mark a point that the curve leaves out, as one charge's electrons are changing their state there or before it, and a dash one that wasn't obtained.", "points": ["-2.50 | -7.38 | 2.586 | (6.248)", "-1.81 | -5.33 | 1.387 | 4.405", "-1.17 | -3.46 | 0.596 | 2.839", "-0.61 | -1.79 | 0.159 | 1.652", "0.00 | 0.00 | 0.000 | 0.687", "0.25 | 0.74 | 0.025 | 0.398", "0.50 | 1.47 | 0.088 | 0.182", "0.75 | 2.21 | (0.145) | 0.047", "1.00 | 2.95 | (0.162) | 0.000", "1.43 | 4.23 | (0.322) | 0.154", "1.85 | 5.45 | (0.775) | 0.619", "2.26 | 6.65 | (1.559) | 1.419", "2.67 | 7.86 | (2.740) | 2.621"]}, "repeats": {"HSE06_in_72_sites_at_one_k_point": {"note": "A relaxation energy is a rough one, from an extended curve.", "level_above_valence_band_eV": 0.4, "distance_u½Å": 2.69, "relaxation_energies_eV": [0.71, 0.86], "barriers_eV": {"electron": 0.34, "hole": 0.04}}}, "host_crystal": {"primitive_cell_Å": ["3.2354 0.0000 0.0000", "-1.6177 2.8020 0.0000", "0.0000 0.0000 5.2115"], "supercell_matrix": [[2, 4, -1], [1, -3, -1], [-4, -3, -1]], "nearest_image_Å": 12.4, "means_over_directions_in_r²SCAN": {"optical_permittivity": 4.36, "static_permittivity": 9.08, "mean_longitudinal_optical_phonon_meV": 70}, "masses_of_one_band_and_valley_in_HSE06": {"electron": {"density_of_states": 0.25, "harmonic_mean": 0.25}, "hole": {"density_of_states": 1.7, "harmonic_mean": 0.7}}}, "notes_on_the_results": {"notes_with_values_in_HSE06_unless_they_name_another_method": ["In r²SCAN a carrier spread over the cell on relaxing, so there are no values."]}, "run_times": ["HSE06 relaxation and search for lower electronic states in our DFT code, 3 runs (140 atoms): 20 to 29 s each on one H200.", "HSE06 in our DFT code: both charges' relaxations, the points of both curves, and the searches for lower electronic states, 2 runs (72 to 140 atoms): 114 to 151 s each on one H200.", "HSE06 relaxation of the perfect supercell, and band edges in the primitive cell, in our DFT code, 2 runs (72 to 140 atoms): 13 to 16 s each on one H200.", "HSE06 electron–phonon couplings with the band edges in our DFT code (140 atoms): 79 s on one H200.", "DD-r²SCAN in our DFT code: both charges' relaxations, the points of both curves, and the searches for lower electronic states (140 atoms): 211 s on one H200.", "DD-r²SCAN relaxation of the perfect supercell, and band edges in the primitive cell, in our DFT code (140 atoms): 17 s on one H200.", "HISS in our DFT code: both charges' relaxations, the points of both curves, and the searches for lower electronic states (140 atoms): 279 s on one H200.", "HISS relaxation of the perfect supercell, and band edges in the primitive cell, in our DFT code (140 atoms): 26 s on one H200.", "r²SCAN in our DFT code: both charges' relaxations, the points of both curves, and the searches for lower electronic states (140 atoms): 540 s on 32 vCPUs (AMD EPYC).", "r²SCAN relaxation of the perfect supercell, and band edges in the primitive cell, in our DFT code (140 atoms): 12 s on 32 vCPUs (AMD EPYC)."]}